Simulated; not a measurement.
{"formula": "BaAu2SnS4", "space_group": "C222_1", "property": "surface energy and band edges", "of": {"face": "(0 1 0)", "termination": "Ba, with 2 S at 0.46 Å beneath it as cut"}, "method": {"name": "r²SCAN+rVV10 on a slab, with HSE06 for the band edges that are marked so", "program": "dft", "known_error": "In our tests on ten faces, ionisation energies were on average 0.4 eV off in HSE06 and 0.8 in r²SCAN, and up to 1.1 and 1.7 too low (MgO), and seven faces' affinities 0.3 and 0.4 eV off on average, and up to 0.9 and 1.2; the surface energy is untested."}, "notes": ["The slab is bare and stoichiometric. A learned potential (PET-OMat) chose its cut and starting positions, from which r²SCAN+rVV10 relaxed it, with its middle held. A reconstruction may have been missed.", "The values leave out spin–orbit coupling."], "caution": "Some of these results are doubtful; see the notes after them.", "values": {"surface_energy_J_per_m2": 0.49, "ionisation_energy_eV": 4.24, "electron_affinity_eV": 3.27, "ionisation_energy_hse06_eV": 4.46, "electron_affinity_hse06_eV": 2.98, "gap_at_face_eV": 0.97, "tensile_surface_stress_averaged_over_directions_N_per_m": 0.3, "outer_atoms_move_out_from_slab_middle_A": {"Ba": -0.59}}, "structure": {"cell": {"a": 6.709, "b": 10.991, "c": 10.955}, "sites": [["Ba", "4b", 0, 0.2201, 0.25], ["Au", "8c", 0.003, 0.0932, 0.5971], ["Sn", "4a", 0.499, 0, 0], ["S", "8c", 0.2152, 0.3222, 0.0055], ["S", "8c", 0.2137, 0.4885, 0.3202]], "relaxed_in": "r²SCAN+rVV10", "starting_structure": "a calculated one from the Open Quantum Materials Database", "slab": {"atoms": 48, "thickness_A": 16.5, "surface_cell": {"a": 6.71, "b": 10.96, "gamma": 90.0}}}, "ground_state": {"method": "r²SCAN+rVV10", "program": "dft", "energy_above_hull_meV_per_atom": 0, "magnetic_order": "none"}, "notes_on_the_results": {"notes": ["The surface stress isn't converged with thickness: a thinner slab gives 0.6 N/m.", "The cut breaks 10.9 Ba–S (3.24 to 3.37 Å) bonds per nm², besides 5.4 Au–S (3.12 Å) contacts, for the two new faces together.", "Another cut of this face gives 0.56 J/m².", "The remaining notes are on the crystal's structure and ground state.", "At its size, the gap in r²SCAN+rVV10 is typically 20 to 40% too narrow, by our tests, and can be under half the real one."]}, "run_times": {"this_property": ["The learned potential PET-OMat, first guess at the structure, which DFT may not use (16 atoms): 9 s on 4 vCPUs (Intel Xeon).", "The learned potential PET-OMat, screening and relaxations of candidate slabs, 3 runs (at most 128 atoms): from 84 s (1 face) to 7.1 min (12 faces) on 16 vCPUs, summing to 10 min.", "r²SCAN+rVV10 relaxation in a fixed cell, 8 runs (cell with vacuum): from 42 s (32 atoms, 12 k-points, 5 steps) to 2.4 min (80 atoms, 8 k-points, 4 steps) on 16 vCPUs (AMD EPYC), summing to 9.9 min.", "r²SCAN+rVV10 single point, 12 runs: from 19 s (16 atoms, 105 k-points) to 1.8 min (80 atoms, 10 k-points, cell with vacuum) on 16 vCPUs (AMD EPYC), summing to 8.8 min.", "r²SCAN+rVV10 single point, 3 runs: from 54 s (32 atoms, 6 k-points, cell with vacuum) to 72 s (16 atoms, 90 k-points) on 4 vCPUs (AMD EPYC), summing to 3.0 min.", "r²SCAN+rVV10 single point with band energies, 4 runs (bands at 14 k-points, cell with vacuum): from 55 s (48 atoms, 15 k-points) to 4.9 min (80 atoms, 10 k-points) on 16 vCPUs (AMD EPYC), summing to 9.4 min.", "r²SCAN+rVV10 single point with band energies (16 atoms, 63 k-points, bands at 1 k-point): 43 s on 4 vCPUs (Intel Xeon).", "HSE06 single point with band energies (16 atoms, 63 k-points, bands at 2 k-points): 44 s on 32 vCPUs (AMD EPYC).", "HSE06 single point (48 atoms, 6 k-points, cell with vacuum): 48 min on 32 vCPUs (AMD EPYC).", "HSE06 single point, 3 runs (32 atoms, 6 k-points, cell with vacuum): 16 to 19 min each on 16 vCPUs (AMD EPYC), summing to 52 min.", "Together these used 50 vCPU-hours.", "These runs were for 4 cuts of its faces together."]}}